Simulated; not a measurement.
{"material": "amorphous Ta₃₈Nb₃₀Zr₂₂Y₁₀ oxide", "nominal_atomic_percent": {"Nb": 9.12, "O": 69.6, "Ta": 11.55, "Y": 3.04, "Zr": 6.69}, "how_its_cells_were_made": "The learned potential PET-MAD-S 1.6 cooled 6 melts of about 102 atoms (starting temperature 4100 to 4500 K) at 91 to 99 K/ps, with its pressure corrected to DFT's, to 45% of their starting temperature, and then to 300 K in a few ps. VASP, in r²SCAN+rVV10 without spin, then relaxed each glass's atoms and volume at 0 K. Springs kept the hot anions from pairing. So fast a quench leaves more disorder than a real glass has, and the composition may really crystallise or unmix.", "cell": "Number 6 of 6. One cell's values scatter about the glass's.", "atoms_in_the_cell": {"Nb": 9, "O": 71, "Ta": 12, "Y": 3, "Zr": 7}, "structure": {"method": "A learned potential's quench, last relaxed in r²SCAN+rVV10 by our DFT code.", "cubic_cell_side_angstrom": 11.362, "positions_angstrom": {"Nb": [[7.27, 1.69, 2.23], [3.87, 6.99, 5.33], [6.32, 8.56, 3.03], [5.59, 4.85, 0.88], [0.17, 5.79, 8.57], [7.54, 10.24, 8.27], [10.44, 0.05, 1.75], [6.7, 5.05, 6.97], [2.51, 1.09, 1.93]], "O": [[8.22, 9.7, 6.45], [1.64, 8.47, 3.73], [0.95, 11.31, 2.43], [4.54, 1.44, 9.08], [4.68, 3.68, 10.63], [9.13, 8.85, 8.51], [1.22, 6.22, 0.26], [0.7, 1.79, 6.31], [3.65, 1.72, 0.41], [3.1, 8.22, 6.55], [2.83, 0.66, 7.52], [2.46, 9.85, 8.6], [10.54, 9.56, 3.07], [4.61, 1.67, 5.61], [1.41, 2.55, 0.93], [10.57, 0.0, 4.82], [4.71, 11.04, 10.62], [7.88, 6.72, 6.8], [9.2, 7.42, 0.93], [6.26, 10.14, 4.03], [10.21, 10.13, 0.48], [10.35, 3.81, 5.02], [7.41, 2.32, 9.88], [6.85, 0.53, 0.8], [2.67, 5.97, 4.56], [2.46, 10.98, 4.72], [5.93, 6.15, 8.5], [5.43, 5.17, 2.75], [10.27, 2.34, 9.13], [7.39, 7.86, 10.45], [2.76, 8.21, 1.09], [1.76, 6.55, 8.86], [2.96, 3.4, 7.5], [7.32, 0.7, 7.88], [3.82, 11.0, 2.25], [3.29, 4.75, 1.21], [6.07, 9.15, 8.46], [1.49, 3.85, 10.0], [7.2, 4.55, 5.26], [7.36, 5.17, 1.12], [2.27, 10.47, 11.09], [8.25, 4.12, 7.88], [8.37, 3.22, 2.82], [4.7, 7.87, 3.86], [10.33, 1.46, 0.57], [9.14, 1.78, 6.5], [5.1, 5.87, 6.1], [0.85, 9.68, 6.11], [6.1, 2.87, 1.17], [10.86, 7.64, 10.29], [10.43, 4.36, 1.05], [0.35, 4.28, 7.58], [5.77, 8.77, 1.32], [7.46, 7.07, 3.51], [5.24, 6.33, 11.17], [1.62, 1.35, 9.72], [8.19, 9.14, 2.63], [8.81, 0.44, 2.68], [5.8, 3.42, 7.49], [4.11, 8.42, 10.19], [9.43, 5.69, 3.25], [11.22, 7.1, 2.18], [6.17, 1.3, 3.57], [0.87, 4.7, 3.01], [10.69, 6.96, 7.33], [9.6, 8.14, 4.88], [4.48, 10.41, 6.03], [10.87, 2.09, 3.27], [3.13, 1.89, 3.34], [8.14, 10.53, 10.01], [10.5, 5.06, 10.09]], "Ta": [[8.5, 2.35, 8.35], [4.37, 2.23, 7.33], [10.75, 6.25, 0.39], [10.6, 4.01, 3.14], [2.71, 10.11, 6.64], [9.19, 7.94, 6.76], [5.73, 7.52, 9.71], [2.89, 3.52, 11.3], [9.5, 7.68, 2.92], [10.56, 1.91, 5.28], [0.82, 9.99, 4.22], [3.03, 0.06, 9.58]], "Y": [[1.88, 8.15, 10.4], [2.05, 6.55, 2.45], [8.65, 10.38, 4.41]], "Zr": [[4.05, 9.63, 0.67], [4.53, 0.14, 4.33], [5.75, 1.62, 10.86], [9.11, 8.84, 10.63], [7.38, 5.01, 3.28], [1.27, 2.53, 8.06], [11.1, 3.05, 10.96]]}}, "density": {"method": "The volume that VASP's r²SCAN+rVV10 gave after the learned potential's quench.", "known_error": "It was 4% from the measured density (root mean square) in 45 oxide glasses and dense films.", "g_per_cm3": 5.72}, "thermal_conductivity": {"method": "Calculated by the harmonic theory of Allen and Feldman, in r²SCAN+rVV10 without spin, by our plane-wave PAW DFT code. That relaxed the cell's atoms again at its volume, to 0.003 eV/Å, and found its force constants by perturbation theory, at 500 eV and Γ. They were interpolated to 4×4×4 wavevectors, with the long-ranged forces of the Born charges. A mode's diffusivity sums its couplings to the others by the heat flux, and we gave that sum's delta function a Gaussian's standard deviation of 1.1 meV, which is four spacings of the lower half of the modes. The modes have Bose–Einstein statistics, and the structure is frozen at every temperature. Anharmonicity, the long free paths of sound waves, any electrons' heat and a film's interfaces are left out.", "known_error": "It usually reads low, and it failed its check on films. For about 55 bulk oxide glasses at room temperature, it gave a median 0.8 of the measured value, and 0.65 to 1.1 for eight in ten. About a quarter of those were measured as diffusivities, which we multiplied by our own heat capacities. For 19 oxide and nitride films the median was 0.8 too, but that range was 0.5 to 1.6, and it predicted the changes between one laboratory's films no better than assuming none. In–Zn and In–Ga–Zn oxides read 0.45 to 0.75, and no oxide of Hf or Zr could be checked. Other temperatures are nearly unchecked, and the cold values can be much lower still, as Si₃N₄'s was at 100 K.", "at_300_k_w_per_m_k": 0.697, "along_x_y_and_z_at_300_k_w_per_m_k": [0.633, 0.716, 0.742], "by_temperature_w_per_m_k": {"100 K": 0.373, "150 K": 0.499, "200 K": 0.587, "250 K": 0.651, "300 K": 0.697, "400 K": 0.757, "500 K": 0.791, "600 K": 0.812}}, "dielectric_response": {"method": "Perturbation theory in r²SCAN+rVV10 by our DFT code, on a shifted 2×2×2 mesh, with the ions' part from the harmonic modes at Γ. One soft mode can dominate that part in a cell.", "known_error": "These weren't themselves checked against measurements. In 356 oxide cells both constants were a median 2% above those of a method in VASP, whose static constant erred by about 25% against measured oxides. That one was 1.6 to 1.8 times too high for five of nine films with much La or Zr, and only 0.4 to 0.6 of the four highest measured constants, those of Nb₂O₅, SrTa₂O₆, LaLuO₃ and a bismuth borate.", "electronic_dielectric_constant": 4.11, "static_dielectric_constant": 16.9, "mean_born_charges_e": {"Nb": 5.57, "O": -2.37, "Ta": 5.66, "Y": 4.19, "Zr": 5.36}}, "run_times": ["r²SCAN+rVV10 relaxation, perturbation theory with a field and Allen–Feldman sums in our DFT code (102 atoms): 650 s on 16 vCPUs (AMD EPYC)."]}